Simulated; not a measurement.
{"formula": "ZnGaAlO4", "space_group": "Imma", "property": "point defect", "of": {"defect": "F on O's site", "site": ["O", "8h", 0, 0.0309, 0.2414]}, "method": {"name": "r²SCAN supercell at one k-point, searched from several starting structures in PBEsol, corrected for its size, and set against HSE06's band edges", "program": "VASP 6.6.1, with our DFT code for the band edges and the permittivity, and pydefect 0.10.1 for the correction"}, "notes": ["Charges from +1 to −1 were calculated, in a supercell of 84 atoms whose images lie 10.0 Å apart. There, at one mean-value k-point, away from Γ, VASP relaxed twelve defect structures with PBEsol, and then, with r²SCAN, the best at each charge that the defect held. A relaxation stops, often at its first step in the second functional, once it is predicted to gain under 4 meV more in the first or 8 meV in the second, and that gain is counted. One that runs out of steps may have up to 50 meV left. The size correction (after Kumagai and Oba) uses a static permittivity of 9.4 to 9.7 by axis. Of two sites it is on the one that is lowest at a charge of +1, by 0.01 eV in PBEsol. Its other charges were started only there, and on another site its levels may differ.", "The remaining notes are on the crystal's structure and ground state.", "The gap in r²SCAN is typically 20 to 30% too narrow, by our tests."], "caution": "Some of these results are doubtful; see the notes after them.", "structure": {"cell": {"a": 5.76, "b": 5.835, "c": 8.22}, "sites": [["Zn", "4e", 0, 0.25, 0.6266], ["Ga", "4a", 0, 0, 0], ["Al", "4c", 0.25, 0.25, 0.25], ["O", "8h", 0, 0.0309, 0.2414], ["O", "8i", 0.2298, 0.25, 0.0176]], "relaxed_in": "r²SCAN", "starting_structure": "a calculated one from the Alexandria database"}, "values": {"host_band_gap_eV": 5.1, "stable_charges": [1, 0], "transition_levels": [{"charges": "+1/0", "above_valence_band_eV": 5.05, "below_conduction_band_eV": 0.05, "kind": "shallow donor"}], "formation_energy_with_fermi_level_at_valence_band_top_eV": {"+1": -2.78, "0": 2.27}, "formation_energy_with_fermi_level_in_mid_gap_eV": -0.23, "growth_for_these_energies": {"favours_the_defect": "most", "chemical_potentials_from_elements_at_0_K_eV": {"F": -4.12, "O": -3.5}, "in_equilibrium_with": ["the phases into which the crystal would decompose, in its place", "elemental Zn", "solid ZnAl₂O₄ from the Materials Project", "solid ZnGa₂O₄ from the Materials Project", "solid AlF₃ from the Materials Project", "solid GaO from our own calculations"]}}, "ground_state": {"method": "r²SCAN", "program": "our DFT code", "energy_above_hull_meV_per_atom": 8, "magnetic_order": "none"}, "notes_on_the_results": {"notes": ["Aligned by the mean electrostatic potential, HSE06's valence-band top lies 0.88 eV below r²SCAN's, and its conduction-band bottom 0.29 eV above r²SCAN's, whose gap is 3.93 eV with the supercell's settings. Unless it is said below, a deep level stays put while those edges move, so its depth changes by that edge's shift.", "The level (+1/0) is shallow: no deeper state of its electron was found by a search that began in PBEsol, and a hydrogen-like model with a calculated band mass of 0.32 free-electron masses binds it by roughly 0.047 eV.", "At a charge of +1, it has 2 Al at 2.05 to 2.09 Å, 1 Zn at 2.15 Å and 1 Ga at 2.20 Å, where O had 2 Al at 1.93 Å, 1 Zn at 1.97 Å and 1 Ga at 1.99 Å.", "These energies put the crystal 8 meV per atom above its competing phases of other formulas, which is within the functional's error, so it is taken as level with them, which narrows the chemical potentials' range or fixes them.", "At a charge of −1 the extra electrons spread widely from each of the search's usual starting structures that settled in PBEsol, whose conduction band lies too low. So four distorted starting structures were relaxed again at a k-point where that band lies 0.92 eV higher. The lowest structure that kept those electrons localised was relaxed in r²SCAN at the usual k-point, and kept them there too.", "With the Fermi level at the valence-band top, the formation energy is 8.24 eV at a charge of −1. By these runs that charge is never stable, and in a larger cell the defect may not keep it.", "F₂ and O₂ are taken as no richer than at 1000 K and 1 bar, and all else is at 0 K. With the Fermi level less than 2.78 eV above the valence-band top its energy is below zero, so it would form until it had pushed the Fermi level back.", "Only the nearest neighbours are listed, so longer bonds may be left out. HSE06 often makes so wide a gap too narrow, by a few tenths of an eV or, in the widest, by over 2 eV, so levels may lie further from one edge or both than is given, and one just inside the true gap may be missed. The edges' error also passes into the formation energies of charged states, and of those with a shallow or localised carrier."], "on_the_method": {"known_error": "Twenty donors' levels were 0.15 eV from measured ones on average, but the seven deeper than 0.1 eV were 0.4 off and the worst 1.4; formation energies were 0.5 eV off for Schottky and Frenkel pairs, nearly all in halides, and a like calculation of neutral oxygen vacancies was 0.8 eV off."}}, "run_times": {"this_property": ["Our DFT code, r²SCAN single point (14 atoms, 4×4×4 k-mesh): 5 s on 4 vCPUs (Intel Xeon 6975P-C).", "Our DFT code, HSE06 single point with band energies (14 atoms, 48 k-points, bands at 2 k-points): 25 s on 16 vCPUs (Intel Xeon).", "Our DFT code, r²SCAN single point with band energies (14 atoms, 5×5×5 k-mesh, bands at 4 k-points): 9 s on 4 vCPUs (Intel Xeon 6975P-C).", "Our DFT code, r²SCAN DFPT Γ-point phonons, permittivity and Born charges with their ground state (14 atoms, 4×4×4 k-mesh, further k-points of its own for the field's response): 63 s on 4 vCPUs (Intel Xeon 6975P-C).", "pydefect, finite-size charge corrections, 15 runs: 2 to 3 s each on 4 vCPUs (AMD EPYC), summing to 37 s.", "Its runs, timed or not, include those on the perfect crystal, and any on an element, but not those behind its hull of competing phases."]}}